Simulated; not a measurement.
{"material": "amorphous SiO₂/largely crystalline HfO₂ with an oxide layer of 75% Lu and 25% La", "family": "dipole layers between amorphous silica and largely crystalline hafnia", "design": {"dopant": "La", "codopant": "Lu", "share": 75}, "added_cations_1e14_per_cm2": {"La": 1.81, "Lu": 5.44}, "method": "Learned potentials made this structure. NEP89 quenched the two films, and PET-MAD relaxed them, and then, with every mass set to 25 u, melted the middle of the stack at 5000 K, held it at 3200 K for 4.5 ps, cooled it to 1400 K in 9 ps and then to 100 K, and relaxed it. r²SCAN at 500 eV (PAW, Γ point, dipole correction) then relaxed it for up to 12 steps, towards 0.12 eV/Å. Atoms tagged 0 stayed where the potentials put them, and those tagged 2 moved as one body. The undoped stacks' and crystalline oxides' values were calculated beforehand in the DFT code, with the same PAW files. A threshold shift is the vacuum step of a blank, which is the same stack with a layer of HfO₂, less this stack's.", "check_against_measurements": "This method missed its check: for six elements, differences between mean shifts were 0.32 V off, where 0.25 was allowed and predicting no change gives 0.44. That supports a large change's direction, and not its size. The other quantities are unchecked. No measured shift was compared for Lu.", "limits": "There is no silicon channel, gate metal or fixed charge, and the layer was put at the interface by hand. The potentials have no explicit long-range electrostatics. PET-MAD's energies favour large dipoles more than r²SCAN's do, so it probably exaggerates differences between layers. The slab's free faces can set its gap. The melt's height is fixed by an assumed volume for each oxide, which the added thickness mostly repeats.", "note": "This is one small glass. Its step scatters from glass to glass by 0.6 to 1.2 V, depending on the layer, so only the mean of many is a prediction. A state's shares are as the DFT code divides it among the atoms, and another division would give other shares.", "zero_of_the_shifts": "The blank only adds HfO₂ to HfO₂, which should shift nothing, yet its vacuum step lies 0.26 ± 0.05 V from that of the stack with no layer, for an unknown cause. So the zero of these shifts is unsure by about that much, and those from the blank were mostly more negative than the measured ones.", "threshold_shift_of_all_cells_V": {"mean": -0.294, "standard_error": 0.073, "cells": 128, "mean_from_the_stack_with_no_layer": -0.029}, "r2SCAN": {"vacuum_step_hafnia_less_silica_eV": -1.422, "slab_gap_eV": 3.563, "highest_filled_state_shares": {"O": 0.94, "Si": 0.0, "Hf": 0.05, "Lu": 0.01, "La": 0.0}, "lowest_empty_state_shares": {"O": 0.39, "Si": 0.0, "Hf": 0.61, "Lu": 0.0, "La": 0.0}, "threshold_shift_V": -0.098, "largest_force_left_eV_per_angstrom": 0.097, "dopants": {"La": {"effective_coordination_number": 3.83, "oxygen_bond_angstrom": 2.356, "share_of_its_oxygens_on_Si": 0.88, "share_of_its_oxygens_on_Hf": 0.0}, "Lu": {"effective_coordination_number": 5.35, "oxygen_bond_angstrom": 2.213, "share_of_its_oxygens_on_Si": 0.59, "share_of_its_oxygens_on_Hf": 0.52}}, "Si_O_Si_bridges": 38, "oxygens_on_one_Si": 20, "O_O_bonds": 0}, "structure_from_the_learned_potentials": {"cell_angstrom": [10.5, 10.5, 29.0], "elements": "O Si O Si O O O Si O O Si Si O O Si Si O Si O Si O O O O O O Si O O Si Si O Si O O O O O O O O O Si O Si Si Si Si O O O O O O O O Si Si O O O O Si Si O O Si O O O O Si O O Hf O Hf O O O O O O O Hf Hf O Hf O O O O O O O O O O O Hf O Hf O O O Hf Hf O Hf O Hf O O O O Hf O O O O O Hf Hf Hf O Hf O Hf O O O O O Hf Hf O Hf Hf Hf O Hf O Hf O O O Lu O Lu Lu Lu La O Lu O O O La Lu O O O O O", "tags": "10011010111001110001011000111001110010000001100101111000100010110011111012112111111111122212211122222221211122212221212122211111222121122221112211111111111111111111", "positions_angstrom": [[3.14, 0.463, 11.292], [8.084, 5.656, 6.464], [2.458, 1.23, 7.66], [1.179, 5.922, 14.408], [4.302, 6.79, 9.802], [4.621, 7.228, 5.369], [2.319, 2.656, 9.784], [8.967, 0.831, 7.048], [3.701, 5.941, 12.235], [8.309, 6.951, 10.269], [1.962, 1.588, 10.977], [7.81, 8.662, 6.665], [7.625, 8.585, 8.298], [5.516, 4.604, 10.958], [2.574, 7.057, 11.942], [7.946, 8.487, 9.923], [8.011, 5.58, 8.092], [2.859, 3.557, 5.631], [8.404, 7.239, 6.137], [5.267, 5.486, 12.296], [5.014, 1.647, 7.106], [6.415, 6.592, 12.544], [1.78, 10.05, 13.451], [6.356, 9.006, 6.033], [0.539, 3.223, 7.828], [4.599, 8.04, 7.832], [5.944, 3.037, 10.964], [0.678, 0.653, 10.557], [4.508, 10.158, 13.457], [5.016, 5.669, 5.783], [3.93, 6.607, 8.258], [6.705, 8.961, 10.811], [1.225, 7.35, 9.091], [5.008, 2.261, 12.07], [9.648, 1.973, 6.099], [4.716, 5.544, 7.361], [0.943, 6.823, 15.771], [10.43, 6.488, 8.816], [6.643, 5.344, 5.699], [5.637, 10.237, 8.622], [2.336, 6.854, 8.016], [2.965, 3.714, 7.242], [6.07, 1.26, 8.254], [5.723, 7.999, 14.559], [3.106, 9.964, 12.613], [10.417, 3.417, 6.31], [4.815, 8.59, 6.303], [7.074, 7.331, 13.863], [9.85, 0.458, 8.342], [9.284, 9.372, 10.353], [8.884, 1.168, 12.747], [1.63, 2.514, 12.252], [1.683, 7.01, 10.607], [3.967, 4.629, 5.036], [7.546, 1.38, 7.606], [0.984, 8.976, 8.908], [5.279, 9.52, 14.772], [3.644, 0.997, 6.518], [3.87, 9.921, 6.088], [9.304, 4.615, 6.079], [7.399, 2.94, 11.691], [1.226, 3.705, 5.327], [9.037, 5.799, 9.382], [10.105, 0.599, 16.733], [8.76, 9.914, 6.26], [3.258, 1.998, 5.271], [10.473, 10.103, 9.522], [3.378, 8.512, 11.851], [5.942, 2.339, 9.498], [8.972, 9.914, 16.901], [1.114, 0.022, 16.569], [2.073, 2.758, 8.194], [5.137, 5.148, 19.761], [3.182, 9.02, 22.142], [8.69, 3.574, 18.435], [8.198, 5.09, 19.668], [1.43, 7.906, 22.428], [1.358, 7.554, 20.007], [8.473, 7.616, 20.316], [8.152, 4.185, 16.603], [5.271, 4.485, 16.716], [7.549, 6.186, 14.954], [4.968, 10.328, 20.049], [4.886, 2.397, 20.223], [3.307, 1.043, 19.818], [3.002, 6.045, 19.791], [6.678, 7.685, 18.319], [10.18, 10.493, 23.531], [8.429, 4.091, 23.957], [4.928, 4.09, 23.964], [1.303, 5.098, 20.334], [8.432, 1.285, 23.906], [1.432, 9.345, 23.954], [4.972, 7.701, 20.317], [8.532, 2.392, 20.227], [1.518, 6.99, 13.166], [10.179, 9.021, 22.141], [8.429, 9.343, 23.957], [4.93, 6.533, 23.907], [3.181, 5.24, 23.533], [10.177, 1.243, 21.946], [3.182, 10.49, 23.533], [1.427, 6.534, 23.9], [6.578, 10.238, 18.078], [1.426, 1.286, 23.903], [10.099, 0.931, 19.917], [10.239, 6.124, 19.777], [9.806, 1.715, 17.949], [6.68, 10.491, 23.533], [3.182, 3.771, 22.142], [8.428, 2.655, 22.431], [0.004, 9.75, 19.02], [6.676, 3.772, 22.143], [3.182, 1.244, 21.951], [4.93, 9.342, 23.96], [6.539, 4.418, 15.316], [6.675, 6.494, 21.951], [6.851, 2.518, 14.817], [6.678, 9.022, 22.141], [9.502, 1.251, 15.401], [10.18, 6.493, 21.946], [8.429, 7.906, 22.43], [6.678, 5.24, 23.535], [3.05, 0.69, 16.493], [6.808, 2.412, 18.188], [8.424, 8.896, 18.632], [5.265, 4.554, 13.652], [4.846, 8.821, 18.629], [1.433, 4.093, 23.956], [3.181, 6.494, 21.949], [4.933, 1.284, 23.909], [1.439, 1.77, 20.17], [8.431, 6.532, 23.901], [4.688, 3.699, 18.409], [6.674, 6.408, 19.9], [10.181, 3.769, 22.142], [4.93, 7.904, 22.432], [1.432, 2.655, 22.429], [10.181, 5.24, 23.53], [9.799, 7.382, 18.018], [6.633, 1.054, 19.756], [8.262, 10.357, 20.041], [4.929, 2.654, 22.433], [6.678, 1.246, 21.949], [4.37, 9.689, 16.128], [3.002, 4.554, 18.488], [6.768, 1.339, 13.074], [3.361, 1.878, 15.059], [7.396, 1.085, 16.401], [4.847, 8.883, 9.956], [1.382, 8.422, 17.997], [9.624, 3.456, 12.268], [10.218, 4.799, 18.109], [9.545, 5.907, 16.272], [3.361, 7.433, 18.256], [6.604, 10.43, 14.834], [3.697, 1.888, 17.951], [9.913, 9.962, 13.561], [3.338, 3.272, 13.529], [8.271, 8.339, 13.594], [2.289, 4.774, 14.415], [10.207, 5.178, 14.211], [2.98, 10.0, 18.469], [9.401, 4.562, 10.337]]}, "structure_after_r2SCAN": {"cell_angstrom": [10.5, 10.5, 29.0], "elements": "O Si O Si O O O Si O O Si Si O O Si Si O Si O Si O O O O O O Si O O Si Si O Si O O O O O O O O O Si O Si Si Si Si O O O O O O O O Si Si O O O O Si Si O O Si O O O O Si O O Hf O Hf O O O O O O O Hf Hf O Hf O O O O O O O O O O O Hf O Hf O O O Hf Hf O Hf O Hf O O O O Hf O O O O O Hf Hf Hf O Hf O Hf O O O O O Hf Hf O Hf Hf Hf O Hf O Hf O O O Lu O Lu Lu Lu La O Lu O O O La Lu O O O O O", "tags": "10011010111001110001011000111001110010000001100101111000100010110011111012112111111111122212211122222221211122212221212122211111222121122221112211111111111111111111", "positions_angstrom": [[3.12, 0.387, 11.222], [8.084, 5.656, 6.464], [2.458, 1.23, 7.66], [1.25, 5.807, 14.343], [4.304, 6.786, 9.798], [4.621, 7.228, 5.369], [2.333, 2.638, 9.777], [8.967, 0.831, 7.048], [3.635, 5.859, 12.132], [8.307, 6.946, 10.258], [1.974, 1.546, 10.943], [7.81, 8.662, 6.665], [7.625, 8.585, 8.298], [5.407, 4.555, 10.765], [2.538, 6.999, 11.897], [7.95, 8.478, 9.916], [8.011, 5.58, 8.092], [2.859, 3.557, 5.631], [8.404, 7.239, 6.137], [5.204, 5.437, 12.103], [5.014, 1.647, 7.106], [6.385, 6.511, 12.288], [1.851, 9.98, 13.475], [6.356, 9.006, 6.033], [0.539, 3.223, 7.828], [4.599, 8.04, 7.832], [5.899, 3.028, 10.904], [0.675, 0.626, 10.549], [4.599, 10.013, 13.243], [5.016, 5.669, 5.783], [3.93, 6.607, 8.258], [6.733, 9.013, 10.814], [1.218, 7.349, 9.077], [4.931, 2.192, 11.925], [9.648, 1.973, 6.099], [4.716, 5.544, 7.361], [0.92, 6.675, 15.703], [10.43, 6.488, 8.816], [6.643, 5.344, 5.699], [5.637, 10.237, 8.622], [2.336, 6.854, 8.016], [2.965, 3.714, 7.242], [6.07, 1.26, 8.254], [5.772, 7.774, 14.371], [3.112, 9.894, 12.543], [10.417, 3.417, 6.31], [4.815, 8.59, 6.303], [7.109, 7.124, 13.631], [9.85, 0.458, 8.342], [9.309, 9.338, 10.351], [8.795, 1.003, 12.453], [1.624, 2.445, 12.225], [1.617, 6.969, 10.592], [3.967, 4.629, 5.036], [7.546, 1.38, 7.606], [0.984, 8.976, 8.908], [5.34, 9.299, 14.547], [3.644, 0.997, 6.518], [3.87, 9.921, 6.088], [9.304, 4.615, 6.079], [7.311, 2.973, 11.704], [1.226, 3.705, 5.327], [9.037, 5.794, 9.373], [10.002, 0.301, 16.399], [8.76, 9.914, 6.26], [3.258, 1.998, 5.271], [10.471, 10.092, 9.505], [3.324, 8.446, 11.779], [5.981, 2.329, 9.461], [8.88, 9.614, 16.532], [1.006, -0.258, 16.251], [2.073, 2.758, 8.194], [4.994, 4.811, 19.426], [3.033, 8.655, 21.78], [8.562, 3.272, 18.146], [8.047, 4.781, 19.342], [1.28, 7.541, 22.066], [1.222, 7.224, 19.628], [8.298, 7.306, 19.966], [8.103, 3.865, 16.282], [5.218, 4.276, 16.454], [7.567, 5.909, 14.649], [4.838, 9.995, 19.67], [4.736, 2.056, 19.872], [3.166, 0.7, 19.446], [2.884, 5.728, 19.417], [6.534, 7.381, 17.952], [10.031, 10.128, 23.168], [8.28, 3.726, 23.594], [4.779, 3.725, 23.602], [1.192, 4.783, 19.993], [8.282, 0.92, 23.543], [1.283, 8.98, 23.592], [4.821, 7.365, 19.95], [8.395, 2.06, 19.892], [1.526, 6.945, 13.152], [10.03, 8.656, 21.779], [8.28, 8.978, 23.594], [4.78, 6.168, 23.545], [3.032, 4.875, 23.17], [10.028, 0.878, 21.584], [3.033, 10.125, 23.171], [1.278, 6.17, 23.537], [6.505, 9.965, 17.726], [1.277, 0.921, 23.541], [9.964, 0.591, 19.56], [10.12, 5.808, 19.449], [9.637, 1.397, 17.616], [6.531, 10.126, 23.171], [3.033, 3.406, 21.78], [8.279, 2.29, 22.068], [-0.132, 9.424, 18.66], [6.527, 3.407, 21.781], [3.032, 0.879, 21.588], [4.781, 8.976, 23.598], [6.484, 4.179, 15.064], [6.525, 6.129, 21.589], [6.688, 2.279, 14.568], [6.528, 8.657, 21.778], [9.443, 1.02, 15.078], [10.03, 6.128, 21.584], [8.279, 7.541, 22.068], [6.529, 4.875, 23.172], [2.944, 0.379, 16.133], [6.666, 2.156, 17.881], [8.288, 8.6, 18.274], [5.25, 4.48, 13.436], [4.717, 8.506, 18.249], [1.284, 3.728, 23.594], [3.032, 6.129, 21.587], [4.784, 0.919, 23.547], [1.299, 1.439, 19.824], [8.282, 6.167, 23.538], [4.545, 3.382, 18.062], [6.523, 6.096, 19.535], [10.032, 3.404, 21.779], [4.781, 7.539, 22.069], [1.282, 2.29, 22.067], [10.032, 4.876, 23.167], [9.624, 7.061, 17.698], [6.495, 0.733, 19.405], [8.13, 10.033, 19.709], [4.78, 2.288, 22.071], [6.529, 0.881, 21.587], [4.366, 9.444, 15.85], [2.867, 4.255, 18.105], [6.686, 1.108, 12.812], [3.368, 1.682, 14.834], [7.355, 0.901, 16.124], [4.855, 8.879, 9.953], [1.253, 8.072, 17.583], [9.576, 3.316, 12.171], [10.11, 4.47, 17.825], [9.472, 5.607, 16.018], [3.248, 7.126, 17.884], [6.67, 10.188, 14.568], [3.546, 1.576, 17.611], [9.873, 9.798, 13.237], [3.36, 3.18, 13.429], [8.333, 8.097, 13.378], [2.413, 4.73, 14.385], [10.325, 5.004, 14.06], [2.843, 9.678, 18.089], [9.388, 4.536, 10.294]]}, "run_times": ["melt and quench of 2 cells with the learned potential PET-MAD, 64 runs (164 atoms): 2,063 to 4,478 s each on 4 vCPUs (AMD EPYC, Intel Xeon).", "r²SCAN relaxation, 128 runs (164 atoms): 134 to 1,118 s each on 16 vCPUs (AMD EPYC, Intel Xeon).", "HSE06 single point, 4 runs (164 atoms): 460 to 933 s each on 16 vCPUs (AMD EPYC, Intel Xeon)."]}